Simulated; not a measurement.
{"formula": "PtSb2", "space_group": "Pa-3", "property": "relaxed structure and ground state", "method": {"name": "vdW-DF3-opt2", "program": "VASP 6.6.1", "in_general": "The crystal is relaxed with density functional theory in VASP, a plane-wave PAW code, using vdW-DF3-opt2, a nonlocal van der Waals functional, with spin. DFT starts from a learned potential's guess (PET-MAD or PET-OMat) where that lies near the starting structure, and from the starting structure too where the guess goes far. A few collinear magnetic orders are tried wherever a moment survives, and the relaxation keeps the starting symmetry unless such an order lowers it. All this is at 0 K, for perfectly ordered crystals, without zero-point energy, spin–orbit coupling or a Hubbard U. VASP gives the energies, forces and stresses, and our own optimiser moves the atoms and the cell, with the stress corrected for the finite cutoff."}, "structure": {"cell": {"a": 6.52}, "sites": [["Pt", "4a", 0, 0, 0], ["Sb", "8c", 0.3746, 0.3746, 0.3746]], "relaxed_in": "vdW-DF3-opt2", "starting_structure": "a measured one from the Crystallography Open Database", "before_relaxation": {"space_group": "Pa-3", "cell": {"a": 6.442}, "sites": [["Pt", "4a", 0, 0, 0], ["Sb", "8c", 0.3753, 0.3753, 0.3753]]}}, "values": {"volume_Å3_per_atom": 23.1, "density_g_per_cm3": 10.51, "formation_energy_eV_per_atom": -0.449, "band_gap_eV": 0.0, "magnetic_order": "none"}, "measured": ["Measured at an unlisted temperature: a = 6.442 Å (Zeitschrift für anorganische und allgemeine Chemie, 1994; COD 9012348). The relaxed volume is 3.7% larger. In the measured cell, the relaxed fractional coordinates put every atom within 0.01 Å of its measured place."], "notes_on_the_results": {"notes": ["Relaxed PtSb₂: space group Pa-3, 12 atoms in the primitive cell, 23.10 Å³ per atom, 10.51 g/cm³", "Neighbours: Pt has 6 Sb at 2.70 Å [octahedron, angles 85 to 95°]. Sb has 3 Pt at 2.70 Å and 1 Sb at 2.83 Å.", "Formation energy: −0.449 eV per atom, from fcc Pt (space group Fm-3m) and rhombohedral Sb (space group R-3m).", "Magnetism: no moments. No lower state came from starting with parallel spins.", "Band gap (vdW-DF3-opt2): none, as the valence and conduction bands overlap, by at least 0.28 eV. The density of states at the Fermi level, averaged over about 0.1 eV, is 0.12 per eV per atom."]}, "run_times": {"this_calculation": ["VASP, vdW-DF3-opt2 single point, 4 runs (12 atoms): from 43 s (5×5×5 k-mesh, light settings) to 2.8 min (250 k-points) on 16 vCPUs (AMD EPYC), summing to 5.8 min.", "The learned potential PET-OMat, finite-difference Hessian to precondition DFT's relaxation (12 atoms): 10 s on 4 vCPUs (Intel Xeon).", "VASP, vdW-DF3-opt2 relaxation (12 atoms, 5×5×5 k-mesh, 3 steps): 3.5 min on 16 vCPUs (AMD EPYC).", "VASP, vdW-DF3-opt2 single point with band energies (12 atoms, 250 k-points, bands at 136 k-points): 9.3 min on 16 vCPUs (AMD EPYC).", "Together these used 5.0 vCPU-hours."]}}